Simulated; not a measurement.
{"material": "amorphous Ta₂O₅", "defect": "Y in place of Ta", "method": "These results are calculated by density functional theory, in the hybrid HSE06 unless a key names another functional. The film is modelled by 6 periodic cells, with no surface, which were chosen from 8 for a low energy and a wide gap. First the learned potential PET-MAD-S 1.6 quenched them from the melt at about 70 K/ps, with springs to keep hot anions from pairing. r²SCAN then aged each by keeping whichever of over 100 local disturbances lowered it, and r²SCAN+rVV10 relaxed it to zero stress. Plain r²SCAN then relaxed its atoms once more. Each site is a random Ta atom of a cell. The film only relaxes about the defect, and isn't melted or annealed with it, so an impurity that was there during growth may be bonded otherwise. Our plane-wave PAW DFT code relaxed each charge at fixed volume and spin, first in r²SCAN (500 eV) from distorted starts and from the neighbouring charges' structures, and then in HSE06 (450 eV) from the best of those, at Γ. Spin–orbit coupling and zero-point motion are left out. Charged cells have Kumagai and Oba's correction, and vertical levels that of Gake et al., both in our own code, with the film's dielectric constants from perturbation theory in r²SCAN, at Γ in one to three of its cells.", "known_error": "In our tests, mostly on vacancies, H and main-group guests in oxides and nitrides, a site's thermodynamic level in HSE06 moved by 0.05 eV in VASP at the same structures (root mean square), by 0.2 in a cell four times as large, and by 0.2 with 60% more starts, which moved a mean of six sites by 0.1. Most hardly moved, and a few by 1 eV or more. Those starts moved HSE06's vertical levels by 0.4 eV, and formation energies in both HSE06 and r²SCAN by 0.2, apart from two sites in Si₃N₄. Where we compared them, HSE06's gaps of such cells lay from about 1.5 eV under measured ones (SiO₂ and AlN) to about 1 over (Nb₂O₅), so whether a level near an edge is in a real film's gap isn't settled.", "check_against_measurements": "In HSE06, eleven vertical levels in amorphous oxides were 0.9 eV from measured absorption, photoemission and detrapping energies (root mean square), which misses our bar of 0.6, though an absorption also has the attraction that these leave out. The error in a change was 1.2 eV, against 2.1 for predicting none. HSE06's thermodynamic levels in two silicate glasses failed against redox potentials in melts: under 80% of pairs were in order, and changes were worse than predicting none. A melt compensates each charge and these cells don't, and the errors follow the defect's charge, by about 1 eV for each unit.", "definitions": "A level is the Fermi level at which two relaxed charges are equal in energy, whatever barrier lies between them. A vertical level keeps the atoms of its first charge, and has no attraction between electron and hole. Each method's edges are its own highest filled and lowest empty levels of the same cell with nothing added. They can be tail states, and they and the film's own traps can lie on the miscoordinated atoms that a fast quench leaves. U is the level at which a charge gains an electron less that at which it loses one. It is given only at sites where every carrier is on or beside the defect, and the spin on the Y changes in both steps with no bond between anions made or broken, so its mean needn't be the difference of the mean levels. A carrier counts as spread if under about half of it lies in a sphere of 15 atoms' volume. So small a cell can't hold a shallow, hydrogen-like state. A state with no unpaired electron is spin-restricted. Each method has its own state of each charge, which is the lowest that it found, except that one with a spread carrier has to be 0.7 eV lower to count, and one with a carrier trapped elsewhere 0.5 eV. Charges that weren't tried can be lower, as the film itself can trap further carriers. A bond is any contact within 0.45 Å of the covalent radii's sum that no third atom bridges at over 80°. Formation energies have the Fermi level at the method's own valence edge, and exchange atoms with hcp Y and bcc Ta. They leave out what the glass itself gained, where undoing the defect shows a gain. If the Y held all the change, its formal valence would be the charge plus 5. An atom's spin or share is that in its Voronoi cell.", "charges_tried": ["0", "−1", "−2"], "site": "4 of 6", "place_angstrom": [5.16, 7.96, 2.25], "bonds_of_the_Ta_that_was_there_in_r2scan": "O at 1.93, O at 1.95, O at 1.96, O at 1.98, O at 2.02, O at 2.03 Å", "the_host_cells_atoms_by_number_of_bonds_in_r2scan": {"O": {"2": 60, "3": 15}, "Ta": {"4": 1, "5": 14, "6": 14, "7": 1}}, "structure_before_relaxing_made_from_the_r2scan_host": {"lattice_angstrom": [[11.385, -0.149, 0.019], [-0.15, 11.592, -0.033], [0.018, -0.032, 11.585]], "positions_angstrom": {"O1": [10.08, 2.67, 7.03], "O2": [6.6, 0.81, 3.03], "O3": [1.36, 6.99, 7.25], "O4": [3.78, 0.42, 7.86], "O5": [0.48, 7.33, 9.8], "O6": [8.26, 4.22, 11.68], "O7": [0.49, 2.14, 9.58], "O8": [6.89, 9.37, 9.47], "O9": [7.6, 3.61, 7.08], "O10": [2.51, 10.36, 0.51], "O11": [4.69, 9.65, 7.81], "O12": [7.02, 8.35, 1.96], "O13": [11.04, 9.82, 5.12], "O14": [7.84, -1.3, 3.63], "O15": [6.18, 9.3, 5.57], "O16": [6.3, 3.47, 1.63], "O17": [4.39, 12.11, 4.33], "O18": [3.3, 6.65, 11.03], "O19": [7.62, 5.57, 5.23], "O20": [2.9, 8.93, 9.8], "O21": [3.16, 3.26, 3.51], "O22": [10.96, 4.2, 2.57], "O23": [5.86, 11.61, 6.14], "O24": [5.0, 9.76, 3.15], "O25": [5.49, 5.91, 6.39], "O26": [0.71, 3.21, 4.6], "O27": [2.99, 5.38, 8.45], "O28": [10.39, 6.23, 0.28], "O29": [1.05, 8.03, 0.74], "O30": [7.23, 1.32, 10.94], "O31": [9.91, 0.61, 10.91], "O32": [1.83, 5.92, 3.08], "O33": [3.13, 7.97, 2.15], "O34": [2.7, 1.44, 5.53], "O35": [10.83, 11.57, 8.2], "O36": [8.93, 3.02, 9.53], "O37": [5.44, 6.15, 1.56], "O38": [9.92, 4.56, 5.12], "O39": [10.57, 9.06, 7.38], "O40": [4.81, 8.71, 12.05], "O41": [4.74, -0.13, -0.85], "O42": [8.76, 2.34, 4.22], "O43": [1.4, 4.73, 10.34], "O44": [5.26, 4.44, 10.68], "O45": [5.44, 7.28, 4.06], "O46": [7.19, 8.03, 7.38], "O47": [10.53, 6.99, 5.65], "O48": [8.61, 5.39, 2.57], "O49": [8.7, 2.24, 1.59], "O50": [7.46, 10.57, 0.38], "O51": [10.63, 3.26, 0.09], "O52": [1.69, 3.47, 1.33], "O53": [5.51, 6.9, 9.08], "O54": [4.97, 2.94, 6.67], "O55": [10.93, 4.89, 8.23], "O56": [8.29, 5.77, 8.56], "O57": [1.56, 8.15, 4.63], "O58": [6.59, 11.63, 8.61], "O59": [1.82, 9.71, 7.11], "O60": [1.99, 11.42, 9.68], "O61": [3.05, 2.33, 10.8], "O62": [9.18, 7.98, 10.01], "O63": [1.12, 0.97, 0.16], "O64": [9.67, 8.7, 1.1], "O65": [7.14, 6.5, 11.04], "O66": [0.72, 9.73, 2.76], "O67": [3.63, 1.03, 1.75], "O68": [6.24, 3.42, 4.28], "O69": [1.26, 0.86, 3.19], "O70": [10.63, 0.6, 5.22], "O71": [8.32, 10.63, 6.8], "O72": [10.82, 6.96, 3.08], "O73": [11.19, 9.85, 10.6], "O74": [8.25, 7.74, 4.51], "O75": [9.77, 11.05, 2.4], "Ta76": [10.14, 10.75, 6.67], "Ta77": [4.39, 1.2, 6.33], "Ta78": [9.17, 4.08, 8.09], "Ta79": [6.02, 10.81, 4.24], "Ta80": [3.07, 0.58, 0.01], "Ta81": [1.41, 4.15, 3.03], "Ta82": [7.3, 2.46, 2.95], "Ta83": [11.18, 10.98, 3.55], "Ta84": [1.27, 3.03, 11.06], "Ta85": [6.26, 4.25, 5.96], "Ta86": [4.24, 5.78, 9.75], "Ta87": [8.92, 2.14, 11.29], "Ta88": [6.42, 4.98, 0.48], "Ta89": [9.8, 4.78, 1.17], "Ta90": [3.02, 1.44, 3.56], "Ta91": [6.43, 11.18, 10.41], "Ta92": [1.08, 5.91, 8.8], "Ta93": [10.33, 2.7, 5.2], "Ta94": [8.29, 9.75, 1.81], "Ta95": [1.19, 7.81, 2.8], "Ta96": [0.49, 8.29, 6.22], "Ta97": [10.72, 8.1, 11.14], "Ta98": [2.96, 10.22, 8.42], "Ta99": [6.54, 9.98, 7.49], "Ta100": [7.51, 7.32, 9.38], "Ta101": [2.94, 8.55, 11.71], "Ta102": [0.22, 0.26, 10.04], "Ta103": [6.63, 7.31, 5.51], "Ta104": [9.4, 6.22, 4.26], "Y105": [5.16, 7.96, 2.25]}}, "gap_in_hse06_ev": 5.05, "gap_in_r2scan_ev": 3.94, "levels": [{"charges": "0/−1", "above_valence_edge_in_hse06_ev": 2.24, "below_conduction_edge_in_hse06_ev": 2.81, "above_valence_edge_in_r2scan_ev": 1.37, "notes_on_hse06": ["Here the spin changes on the atoms beside the Y, and hardly on the Y itself."]}, {"charges": "−1/−2", "above_valence_edge_in_hse06_ev": 1.31, "below_conduction_edge_in_hse06_ev": 3.74, "above_valence_edge_in_r2scan_ev": 0.58, "notes_on_hse06": ["Here the spin changes on the atoms beside the Y, and hardly on the Y itself."]}, {"charges": "0/−2", "above_valence_edge_in_hse06_ev": 1.78, "below_conduction_edge_in_hse06_ev": 3.28, "above_valence_edge_in_r2scan_ev": 0.97}], "vertical_levels": [{"from_charge": "−1", "to_charge": "−2", "above_valence_edge_in_hse06_ev": 3.23, "below_conduction_edge_in_hse06_ev": 1.82}], "states_in_hse06": [{"charge": "0", "unpaired_electrons": 0, "carriers": "on or beside the defect", "lowest_of_the_charges_tried_at_fermi_levels": "below 1.78 eV", "formation_energy_in_r2scan_ev": 2.79, "bonds_of_the_added_Y": "O at 2.18, O at 2.18, O at 2.20, O at 2.23, O at 2.25, O at 2.39 Å", "new_bonds_between_anions": ["O12–O74 at 1.42 Å"], "other_minima": [{"uncorrected_energy_over_this_in_hse06_ev": 0.31, "unpaired_electrons": 0}, {"uncorrected_energy_over_this_in_hse06_ev": 1.03, "unpaired_electrons": 2}], "unpaired_electrons_tried_in_either_method": [0, 2], "starts": {"HSE06": 3, "r²SCAN": 25}, "largest_force_ev_per_angstrom": 0.037, "relaxed_positions_of_atoms_that_moved_over_0.15_angstrom": {"O1": [10.24, 2.92, 7.01], "O2": [6.87, 0.89, 3.14], "O3": [0.75, 6.71, 7.05], "O6": [8.25, 4.13, 11.55], "O9": [7.76, 3.59, 6.94], "O12": [7.49, 8.15, 2.59], "O13": [11.1, 9.97, 5.19], "O14": [8.08, -1.23, 3.83], "O15": [6.39, 9.33, 5.65], "O16": [6.34, 3.28, 1.5], "O17": [4.61, 12.35, 4.36], "O18": [3.25, 6.68, 11.2], "O19": [7.69, 5.77, 5.27], "O22": [11.03, 4.19, 2.4], "O24": [5.18, 9.95, 3.28], "O25": [5.61, 5.85, 6.59], "O26": [0.76, 3.21, 4.45], "O27": [2.91, 5.9, 8.33], "O30": [7.32, 1.07, 11.15], "O33": [2.96, 8.13, 2.15], "O36": [8.76, 2.75, 9.46], "O37": [5.54, 5.89, 1.61], "O38": [10.13, 4.69, 4.96], "O42": [8.86, 2.53, 4.24], "O43": [1.7, 4.68, 10.13], "O44": [5.11, 4.48, 10.61], "O45": [5.15, 7.28, 4.48], "O47": [10.08, 7.35, 5.43], "O48": [8.57, 5.14, 2.53], "O49": [8.87, 2.36, 1.6], "O50": [7.32, 10.35, 0.65], "O51": [10.67, 3.29, -0.07], "O52": [1.78, 3.53, 1.2], "O53": [5.44, 6.95, 9.29], "O55": [10.8, 4.81, 8.7], "O56": [8.18, 5.65, 8.63], "O57": [1.34, 8.08, 4.63], "O58": [6.52, 11.55, 8.79], "O59": [1.75, 9.44, 7.17], "O68": [6.36, 3.59, 4.23], "O69": [1.41, 0.79, 3.25], "O71": [8.29, 10.76, 6.93], "O72": [10.73, 6.88, 2.94], "O74": [7.87, 7.67, 3.87], "O75": [9.84, 11.18, 2.38], "Ta78": [9.15, 4.02, 8.23], "Ta79": [6.2, 10.92, 4.34], "Ta82": [7.42, 2.59, 2.91], "Ta86": [4.08, 5.89, 9.8], "Ta88": [6.35, 4.86, 0.4], "Ta91": [6.39, 11.02, 10.56], "Ta94": [8.45, 9.85, 1.99], "Ta96": [0.25, 8.28, 6.17], "Ta104": [9.39, 6.13, 4.09], "Y105": [5.13, 7.88, 2.38]}}, {"charge": "−1", "unpaired_electrons": 1, "carriers": "on or beside the defect", "formation_energy_in_r2scan_ev": 4.16, "correction_included_in_hse06_ev": 0.05, "bonds_of_the_added_Y": "O at 2.15, O at 2.18, O at 2.19, O at 2.25, O at 2.27, O at 2.29 Å", "atoms_with_most_spin": [{"atom": "O12", "spin": 0.75, "from_the_added_atom_angstrom": 2.3, "bonds": "Ta at 1.94, Y at 2.29 Å"}, {"atom": "O14", "spin": 0.26, "from_the_added_atom_angstrom": 3.4, "bonds": "Ta at 1.94, Ta at 1.94 Å"}], "other_minima": [{"uncorrected_energy_over_this_in_hse06_ev": 0.29, "unpaired_electrons": 1}], "unpaired_electrons_tried_in_either_method": [1], "starts": {"HSE06": 4, "r²SCAN": 10}, "largest_force_ev_per_angstrom": 0.041, "relaxed_positions_of_atoms_that_moved_over_0.15_angstrom": {"O2": [6.8, 0.66, 3.09], "O12": [7.32, 8.31, 2.05], "O14": [7.71, -1.6, 3.52], "O16": [6.32, 3.25, 1.57], "O17": [4.56, 12.35, 4.31], "O24": [4.75, 9.87, 3.41], "O25": [5.64, 5.78, 6.62], "O29": [0.91, 8.07, 0.68], "O33": [2.93, 8.01, 2.05], "O37": [5.5, 5.87, 1.6], "O45": [5.38, 7.18, 4.39], "O64": [9.71, 8.85, 1.01], "O66": [0.57, 9.74, 2.73], "O75": [9.7, 11.16, 2.52], "Ta88": [6.37, 4.82, 0.46], "Ta94": [8.39, 9.9, 1.74], "Y105": [5.1, 7.87, 2.38]}}, {"charge": "−2", "unpaired_electrons": 0, "lowest_of_the_charges_tried_at_fermi_levels": "above 1.78 eV", "formation_energy_in_r2scan_ev": 4.73, "correction_included_in_hse06_ev": 0.24, "bonds_of_the_added_Y": "O at 2.17, O at 2.18, O at 2.19, O at 2.25, O at 2.25, O at 2.26 Å", "unpaired_electrons_tried_in_either_method": [0], "starts": {"HSE06": 2, "r²SCAN": 8}, "largest_force_ev_per_angstrom": 0.018, "relaxed_positions_of_atoms_that_moved_over_0.15_angstrom": {"O12": [7.29, 8.24, 1.9], "O16": [6.31, 3.24, 1.52], "O17": [4.48, 12.25, 4.34], "O24": [4.94, 9.85, 3.3], "O25": [5.62, 5.81, 6.58], "O33": [2.97, 8.02, 2.04], "O37": [5.42, 5.81, 1.52], "O40": [4.75, 8.78, 11.88], "O44": [5.15, 4.37, 10.55], "O45": [5.42, 7.17, 4.34], "O64": [9.77, 8.88, 1.06], "O65": [7.08, 6.34, 11.0], "Ta88": [6.33, 4.79, 0.39]}}]}